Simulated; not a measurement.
{"formula": "GdScO3", "space_group": "P6_3/mmc", "property": "relaxed structure and formation energy", "method": {"name": "r²SCAN", "program": "dft", "known_error": "On oxides and halides in our tests, it missed measured formation enthalpies by 0.07 eV per atom and volumes by 1% on average. Its competing phases and elements may have used any of our builds. Put on one zero, their energies agreed within 0.13 meV per atom in nine of ten, but about one magnetic run in fifty ended in another state."}, "notes": ["A learned potential took the relaxation's first steps, and DFT finished it. No distortion of lower symmetry was looked for, except any that an order of spins or orbitals brings, so the crystal may be unstable against one.", "The hull is built from a list of measured and predicted phases of these elements, in the same method. Most of those were relaxed by a learned potential and then loosely by DFT, which in a few left the potential's cell as it was.", "In our tests the cohesive energies of 22 transition metals missed by 0.4 eV per atom on average, and a compound carries its elements' errors in proportion.", "A label such as O1 counts that element's sites, in the structure's order.", "The formation energy is relative to ferromagnetic hcp Gd, hcp Sc (ferromagnetic in r²SCAN, unlike the real metal; the moments lower that metal by about 40 meV per Sc atom) and O₂ molecules.", "Its gap is called direct or indirect in the zone of the magnetic cell, which is twice as large as the crystal's primitive cell and folds its bands.", "The gap in r²SCAN is typically 20 to 30% too narrow, by our tests.", "r²SCAN can choose the wrong magnetic order, or give one to a crystal that really has none."], "structure": {"cell": {"a": 3.611, "c": 12.298}, "sites": [["Gd", "2a", 0, 0, 0], ["Sc", "2c", "1/3", "2/3", 0.25], ["O", "2b", 0, 0, 0.25], ["O", "4f", "1/3", "2/3", 0.0836]], "relaxed_in": "r²SCAN", "before_relaxation": {"source": "a calculated one from the Alexandria database", "space_group": "P6_3/mmc", "cell": {"a": 3.629, "c": 12.426}, "sites": [["Gd", "2a", 0, 0, 0], ["Sc", "2c", "1/3", "2/3", 0.25], ["O", "2b", 0, 0, 0.25], ["O", "4f", "1/3", "2/3", 0.0837]]}}, "values": {"formation_energy_eV_per_atom": -3.758, "energy_above_hull_meV_per_atom": 42, "cohesive_energy_eV_per_atom": 7.07, "band_gap_eV": 3.54, "gap_is_direct": true, "least_direct_gap_eV": 3.54, "density_g_per_cm3": 5.98, "volume_Å3_per_atom": 13.88, "magnetic_order": "antiferromagnetic", "kind_of_order_is_decided_in_this_method": true, "net_moment_μB_per_formula_unit": 0.0, "dimensions_of_bonding": 3, "is_polar": false, "nearest_neighbours_Å": {"Sc–O": 2.05, "Gd–O": 2.32}, "neighbours": {"Gd": "6 O at 2.32 Å [GdO₆ octahedron, angles 78 to 102°; 2 more O at 3.07 Å]", "Sc": "5 O (2 at 2.05 and 3 at 2.08 Å) [ScO₅ trigonal bipyramid]", "O1": "3 Sc at 2.08 Å", "O2": "1 Sc at 2.05 Å and 3 Gd at 2.32 Å"}, "shortest_distances_of_other_pairs_Å": {"Gd–Gd": 3.61, "Sc–Sc": 3.61, "Gd–Sc": 3.71}, "lowest_mixture_of_other_formulas": [{"formula": "Gd3ScO6", "space_group": "R-3", "share_of_atoms": 0.667, "formation_energy_eV_per_atom": -3.763, "structure_is_by_analogy": true}, {"formula": "Sc2O3", "space_group": "Ia-3", "share_of_atoms": 0.333, "formation_energy_eV_per_atom": -3.857, "structure_is_from": "the Materials Project"}], "energy_above_that_mixture_meV_per_atom": 36}, "measured": ["Measured on GdScO3 (perovskite, Pnma): density 6.638 g/cm³ (from unit-cell volume).", "Measured on GdScO3 (Pnma): volume 12.47 Å³/atom (diffraction)."], "notes_on_the_results": {"notes": ["Through its 6 O, Gd shares edges with 6 Gd, and corners with 6 Sc. Through its 5 O, Sc shares corners with 6 Gd and 6 Sc (Sc–O–Sc 120°).", "The crystal lies 42 meV per atom above another structure of this formula, a measured one (COD 1539552) in space group Pnma. That structure has a formation energy of −3.801 eV per atom and 12.5 Å³ per atom, and is listed with 20 atoms in its primitive cell. On its own mesh of k-points, that structure's gap is 4.6 eV in r²SCAN (a full calculation may find another magnetic order, and a gap that differs by about 1 eV).", "The relaxed crystal is itself among the listed phases, one built by analogy."]}, "run_times": {"relaxation_and_ground_state": ["The learned potential PET-OMat, first guess at the structure, which DFT may not use (10 atoms): 10 s on 4 vCPUs (AMD EPYC).", "r²SCAN single point, 9 runs (spin-polarised): from 8 s (10 atoms, 98 k-points, light settings) to 30 s (20 atoms, 48 k-points, light settings) on 4 vCPUs (AMD EPYC), summing to 2.3 min.", "r²SCAN single point, 2 runs (spin-polarised): 13 s (20 atoms, 150 k-points) and 18 s (40 atoms, 24 k-points, light settings) on 16 vCPUs (AMD EPYC).", "r²SCAN relaxation (10 atoms, 98 k-points, spin-polarised, 6 steps): 13 s on 4 vCPUs (AMD EPYC).", "r²SCAN single point with band energies, 3 runs (20 atoms, 150 k-points, spin-polarised): from 12 s (bands at 15 k-points) to 25 s (bands at 79 k-points) on 16 vCPUs (AMD EPYC), summing to 52 s.", "Together these used 33 vCPU-minutes."]}}